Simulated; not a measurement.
{"formula": "LiNb6Cl19", "space_group": "Pmma", "property": "point defect", "of": {"defect": "Cl vacancy", "site": ["Cl", "2f", 0.25, 0.5, 0.5806]}, "method": {"name": "r²SCAN+rVV10 supercell at one k-point, searched from several starting structures in PBEsol, corrected for its size, and set against HSE06's band edges", "program": "VASP 6.6.1, with our DFT code for the band edges and the permittivity, and pydefect 0.10.1 for the correction", "known_error": "Seven anion vacancies' levels were 0.6 eV from measured ones on average; formation energies were 0.5 eV off for Schottky and Frenkel pairs, nearly all in halides, and a like calculation of neutral oxygen vacancies was 0.8 eV off."}, "notes": ["Charges from +3 to −1 were calculated, in a supercell of 104 atoms whose images lie 9.3 Å apart. There, at one mean-value k-point, away from Γ, VASP relaxed twelve defect structures with PBEsol, and then, with r²SCAN+rVV10, the best at each charge that the defect held. A relaxation stops, often at its first step in the second functional, once it is predicted to gain under 4 meV more in the first or 8 meV in the second, and that gain is counted. One that runs out of steps may have up to 50 meV left. The size correction (after Kumagai and Oba) uses a static permittivity of 4.1 to 7.5 by axis. Of three sites it is on the one that is lowest at a charge of +1, by 0.77 and 1.18 eV in PBEsol. Its other charges were started only there, and on another site its levels may differ. Of the eight sites that Cl has, only three were calculated.", "Cl₂ is taken as no richer than at 1000 K and 1 bar, and all else is at 0 K."], "caution": "Some of these results are doubtful; see the notes after them.", "values": {"host_band_gap_eV": 1.68, "stable_charges": [1, 0], "further_charges_may_be_stable": true, "transition_levels": [{"charges": "+1/0", "above_valence_band_eV": 0.95, "below_conduction_band_eV": 0.73}], "formation_energy_with_fermi_level_at_valence_band_top_eV": {"+1": 1.12, "0": 2.07}, "formation_energy_with_fermi_level_in_mid_gap_eV": 1.96, "growth_for_these_energies": {"favours_the_defect": "most", "chemical_potentials_from_elements_at_0_K_eV": {"Cl": -1.72}, "in_equilibrium_with": ["solid LiCl from the Materials Project", "solid Nb₃Cl₈ from the Materials Project"]}, "opposite_growth": {"chemical_potentials_from_elements_at_0_K_eV": {"Cl": -1.45}, "in_equilibrium_with": ["solid LiCl from the Materials Project", "solid NbCl₄ from the Materials Project"], "adds_to_formation_energy_eV": 0.27}, "unpaired_electrons": {"+1": 0, "0": 1}, "capture_of_a_carrier": {"charge_before": 0, "captures": "hole", "zero_phonon_line_eV": 0.95, "relaxation_energy_eV": 0.16, "mean_phonon_energy_meV": 33, "huang_rhys_factor": 4.7, "classical_barrier_to_nonradiative_capture_eV": 1.01, "emission_peak_if_radiative_eV": 0.79, "emission_width_at_300_K_eV": 0.23}}, "structure": {"cell": {"a": 28.051, "b": 6.772, "c": 6.411}, "sites": [["Li", "2a", 0, 0, 0], ["Nb", "4j", 0.1893, 0.5, 0.2832], ["Nb", "8l", 0.1057, 0.2879, 0.1561], ["Cl", "2f", 0.25, 0.5, 0.5806], ["Cl", "4i", 0.0557, 0, 0.3099], ["Cl", "4i", 0.1534, 0, 0.0119], ["Cl", "4j", 0.0505, 0.5, 0.3373], ["Cl", "4j", 0.1547, 0.5, 0.9345], ["Cl", "4k", 0.25, 0.2619, 0.1356], ["Cl", "8l", 0.0552, 0.2539, 0.8573], ["Cl", "8l", 0.1507, 0.2456, 0.4795]], "relaxed_in": "r²SCAN+rVV10", "starting_structure": "a measured one from the Crystallography Open Database"}, "ground_state": {"method": "r²SCAN+rVV10", "program": "our DFT code", "energy_above_hull_meV_per_atom": 0, "magnetic_order": "none"}, "notes_on_the_results": {"notes": ["Aligned by the mean electrostatic potential, HSE06's valence-band top lies 0.39 eV below r²SCAN+rVV10's, and its conduction-band bottom 0.35 eV above r²SCAN+rVV10's, whose gap is 0.94 eV with the supercell's settings. Unless it is said below, a deep level stays put while those edges move, so its depth changes by that edge's shift.", "At a charge of +1, its 2 nearest Nb (at first 2.56 Å away) move about 0.1 Å outwards. At a charge of 0, with one unpaired electron and 63% of the atoms' spin on two Nb, its 2 nearest Nb (at first 2.56 Å away) move about 0.1 Å outwards. At a charge of −1, its 2 nearest Nb (at first 2.56 Å away) move about 0.1 Å outwards.", "At a charge of 0 the defect can capture a hole from the valence-band top, which frees 0.95 eV. The atoms then move, by 2.1 amu^½ Å in mass-weighted distance, and give 0.16 eV to phonons, so the emission peaks at 0.79 eV. By the forces that set off that motion, the phonons' mean energy is 33 meV, and so the Huang–Rhys factor is 4.7. That makes the band 0.17 eV wide at half its height in the cold, and 0.23 eV at 300 K. The two states' parabolas cross 1.0 eV up, which is the classical barrier to capture without light. Any error in HSE06's gap passes into these energies. Stiff modes rule the phonons' mean energy, so the Huang–Rhys factor is a lower bound. In our tests in GaN, this method's emission peaks were 0.15 to 0.9 eV too low.", "The energy at a charge of −1 turns on whether one of its orbitals shifts with a band edge from r²SCAN to HSE06, so neither that nor its levels are settled. Whether a charge more negative than 0 is stable isn't known, since that turns on an energy that this method can't give.", "These numbers aren't settled, and are only for information. With the Fermi level at the valence-band top, the formation energy came out at 3.48 eV at a charge of −1. Counted from the valence-band top, the runs put the level (0/−1) at 1.41 eV.", "The remaining notes are on the crystal's structure and ground state.", "At its size, the gap in r²SCAN+rVV10 is typically 20 to 40% too narrow, by our tests, and can be under half the real one."]}, "run_times": {"this_property": ["Our DFT code, r²SCAN single point, 2 runs (52 atoms): 12 s (12 k-points) and 36 s (32 k-points) on 16 vCPUs (AMD EPYC).", "Our DFT code, r²SCAN single point with band energies, 4 runs (52 atoms): from 22 s (25 k-points, bands at 4 k-points) to 43 s (24 k-points, bands at 62 k-points) on 16 vCPUs, summing to 2.3 min.", "Our DFT code, HSE06 single point with band energies (52 atoms, 9 k-points, bands at 2 k-points): 10 min on 32 vCPUs (Intel Xeon).", "Our DFT code, r²SCAN DFPT Γ-point phonons, permittivity and Born charges with their ground state (52 atoms, 24 k-points, further k-points of its own for the field's response): 15 min on 16 vCPUs (Intel Xeon).", "pydefect, finite-size charge corrections, 14 runs: 2 to 4 s each on 4 vCPUs, summing to 45 s.", "Its runs, timed or not, include those on the perfect crystal, and any on an element, but not those behind its hull of competing phases."]}}